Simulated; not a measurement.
{"formula": "BaAg2SiSe2S2", "space_group": "C2", "property": "lattice thermal conductivity", "of": {"temperature_K": 300}, "method": {"name": "the phonons' Boltzmann equation with three-phonon, four-phonon and isotope scattering, and wave-like tunnelling between branches, on forces from r²SCAN+rVV10", "program": "The DFT code, phono3py 4.13 and FourPhonon 1.3, with our own scripts for the force constants", "known_error": "In our tests near 300 K, some in PBEsol, crystals that were too anharmonic for this method or had imaginary modes came out at 0.3 to 4 times the measured value."}, "notes": ["Se and S are ordered here on sites with like surroundings, over which a real sample may mix them at random. The conductivity is the ordered model's. Scattering by disorder is left out, so the disordered alloy's may be several times lower, above all where it mixes unlike masses.", "Wavevectors q are in the reciprocal axes of the conventional cell.", "The remaining notes are on the crystal's structure and ground state.", "r²SCAN+rVV10 puts Cu's and Ag's filled d levels too high, so such a compound's gap is typically 0.6 to 1.1 eV too narrow, and can close."], "caution": "Some of these results are doubtful; see the notes after them.", "values": {"conductivity_W_per_m_K": null}, "structure": {"cell": {"a": 10.512, "b": 7.022, "c": 6.848, "beta": 129.98}, "sites": [["Ag", "4c", 0.1968, 0, 0.2116], ["Ba", "2a", 0, 0.4939, 0], ["Si", "2b", 0, 0.017, 0.5], ["Se", "4c", 0.1518, 0.817, 0.8416], ["S", "4c", 0.1547, 0.1906, 0.4742]], "relaxed_in": "r²SCAN+rVV10", "starting_structure": "a calculated one from the Open Quantum Materials Database"}, "ground_state": {"method": "r²SCAN+rVV10", "program": "dft", "energy_above_hull_meV_per_atom": 12, "magnetic_order": "none"}, "notes_on_the_results": {"notes": ["The conductivity isn't settled, since at 300 K the calculated widths of its phonons are on average 13.1% of their frequencies, and we trust this perturbation theory only up to 8%. Without four-phonon scattering, whose calculated rates are unsure once they are so high, the mean width would be 4.9%. The fitted force constants give no imaginary phonon.", "The solution itself came to 0.50 W/(m K), as a mean over directions. That and the figures below may be far off, and count as no values. In our tests, crystals that were too anharmonic mostly came out at 0.4 to 0.9 times their measured conductivities, but CuI at 4 times. The force constants were fitted to the forces in 178 randomly displaced supercells, with Born charges found by perturbation theory with r²SCAN.", "By direction, the solution came to 0.59 W/(m K) along a, 0.40 along b and 0.66 along c, and its principal values are 0.40, 0.43 and 0.68. The lowest lies along b.", "The heat capacity is 1.58 MJ/(m³ K). In displacements as large as classical thermal motion's, the cubic forces are 20% of the harmonic ones. The strongest bonds set that figure, which says little of a loosely held atom. Over all the modes, most of which carry little heat, the phonons' widths are on average 13.1% of their frequencies, and would be 4.9% without four-phonon scattering. Four-phonon collisions make 26% of the scattering of those that carry the heat.", "Half of the heat is carried by phonons below 41 cm⁻¹, and nine tenths below 153, in a spectrum that reaches 528 and whose widest gap runs from 317 to 400. Half is carried by free paths of over 2.7 nm, in modes that hold 1.3% of the heat capacity. Half is carried by phonons that are faster than 1.6 km/s, and half by those that live longer than 2.0 ps. These medians follow whichever modes still carry the heat, so more scattering can raise them.", "By frequency, in steps of 50 cm⁻¹ from zero, the shares of the heat are 53, 24, 12, 5, 1 and 0%, with 5% above 300. By branch, counted from the lowest at each wavevector, the first 6 carry 21, 23, 7, 1, 5 and 5%, and the other 18 together 38%.", "These are the 8 modes with the largest shares of the heat on this mesh of 1,386 wavevectors, each with its number of equivalent wavevectors, its frequency, speed and lifetime, and their joint share: branch 1 at q = (1/7, 0, −1/11), ×2, 9 cm⁻¹, 2.0 km/s, 70 ps, 4.2%; branch 3 at q = (1/7, 0, 0), ×2, 19 cm⁻¹, 2.9 km/s, 21 ps, 3.1%; branch 2 at q = (1/7, 1/9, −1/11), ×4, 14 cm⁻¹, 1.9 km/s, 22 ps, 2.1%; branch 1 at q = (0, 0, 1/11), ×2, 11 cm⁻¹, 1.8 km/s, 36 ps, 2.1%; branch 2 at q = (0, 1/9, 1/11), ×4, 15 cm⁻¹, 1.9 km/s, 20 ps, 2.0%; branch 2 at q = (1/7, 1/9, 0), ×4, 16 cm⁻¹, 2.0 km/s, 17 ps, 1.9%; branch 2 at q = (0, 1/9, 0), ×2, 12 cm⁻¹, 2.1 km/s, 22 ps, 1.7%; branch 1 at q = (1/7, 0, 0), ×2, 9 cm⁻¹, 1.6 km/s, 37 ps, 1.5%. The modes nearest Γ also stand for the longer waves that the mesh misses, so their shares, and those of the lowest frequencies, depend on the mesh. The four-phonon rates are sampled at random, so the lifetime and share of a mode that is scattered mostly that way can be far off.", "It would be 53% higher without four-phonon scattering, 2% higher with one isotope of each element, and the same by relaxation times, which treat every collision as resisting the flow. The rise without four-phonon scattering is more than those collisions' share suggests, partly since it rests on modes with little other scattering, which are sampled coarsely. Tunnelling between modes gives 33% of it, or 0.17 W/(m K), which is left out of the shares of the heat above. Our own correction for the longest sound waves, which phono3py's mesh samples poorly, gives 8% of the conductivity. In grains of 100 nm, whose walls scatter every phonon, it is 0.46 W/(m K), or 92% as much. That includes 0.17 W/(m K) of tunnelling, which was calculated again with the walls' scattering added to the modes' widths. Of the heat in those grains, tunnelling aside, half is carried below 55 cm⁻¹ and nine tenths below 166, and the lowest three branches carry 43%. With tunnelling, the conductivity within such a grain is 0.53 W/(m K) along a, 0.37 along b and 0.61 along c. Tunnelling isn't calculated again for the mean values without four-phonon scattering and with one isotope of each element, but is held at 0.17 W/(m K).", "By the fitted force constants, the lowest optical mode at Γ is 35 cm⁻¹, with 99% of its kinetic energy on Ag; and the lowest mode of the waves that double the cell, at the zone-boundary point q = (1, 0, 0), is 30 cm⁻¹, with 100% of its kinetic energy on Ag. Under 40 cm⁻¹ the fit can be off by tens of cm⁻¹, and can hide a weak instability. A mode can be low because its atoms are heavy, so these shares needn't show which atom is held most loosely.", "At 300 K its phonons are strongly damped. Heat then also shifts their frequencies, which is left out, and can change the value by a third or more.", "A separate calculation of its harmonic spectrum, by frozen waves, found no imaginary mode at its own wavevectors."]}, "run_times": {"this_property": ["Drawing of randomly displaced supercells: 1 s on 4 vCPUs (AMD EPYC).", "r²SCAN+rVV10 single point, 138 runs: from 5 s (40 atoms, 6 k-points) to 32 s (40 atoms, 9 k-points) on 16 vCPUs, summing to 28 min.", "r²SCAN+rVV10 single point, 44 runs (24 atoms): from 9 s (9 k-points) to 12 s (12 k-points) on 4 vCPUs (AMD EPYC), summing to 7.7 min.", "r²SCAN DFPT permittivity and Born charges with their ground state (8 atoms, 5×5×5 k-mesh, further k-points of its own for the field's response): 51 s on 16 vCPUs (Intel Xeon).", "phono3py and FourPhonon, phonon Boltzmann transport with three-phonon scattering and randomly sampled four-phonon processes, after a fit of force constants to given forces (8 atoms, 1,386 three-phonon q-points): 5.9 min on 16 vCPUs (AMD EPYC).", "Together these used 9.8 vCPU-hours."]}}